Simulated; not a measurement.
{"formula": "HoIr", "space_group": "Pm-3m", "property": "relaxed structure and ground state", "method": {"name": "OFR2", "program": "VASP 6.6.1", "in_general": "The crystal is relaxed with density functional theory in VASP, a plane-wave PAW code, using OFR2, a meta-GGA functional that takes the density's Laplacian in place of the orbitals' kinetic energy, with spin. DFT starts from a learned potential's guess (PET-MAD or PET-OMat) where that lies near the starting structure, and from the starting structure too where the guess goes far. A few collinear magnetic orders are tried wherever a moment survives, and the relaxation keeps the starting symmetry unless such an order lowers it. All this is at 0 K, for perfectly ordered crystals, without zero-point energy, spin–orbit coupling, a Hubbard U or long-range dispersion forces. VASP gives the energies, forces and stresses, and our own optimiser moves the atoms and the cell, with the stress corrected for the finite cutoff. In our tests 14 of 17 magnets with up to four atoms gave a result, for 4 to 38 core-hours each, and most larger ones hadn't after three hours on 16 CPUs. Its stress missed its energy's slope by enough to move the volumes of elemental H, Mn and Fe by 4 to 5%, and its forces on Zr were noisy by up to 0.08 eV/Å. Two elements that it doesn't take here converged in it to energies that seem too low by over 0.1 eV per atom, and a compound could do the same.", "caveats": ["Holding 4f in the core can leave false steps in formation energy against La and Lu, which keep it in the valence. We haven't measured them in OFR2. A frozen 4f shell overstates the lanthanides' contraction. In our r²SCAN tests against measured cells, insulators' volumes were typically 2% too large with Pr or Nd and 1 to 2% too small with Dy to Tm, against 0.5% too large with Y, La or Lu.", "In our tests this functional took one or more elements, which it isn't run on, to energies that seem too low by over 0.1 eV per atom. A compound could do the same.", "Our PAW files hold the 4f electrons of Ho in the core, as those of a trivalent ion, so its 4f moments and levels are left out unless a method treats that shell by name."]}, "notes": ["Ho is calculated as trivalent, with its 4f electrons held in the core, so their moment and levels are left out.", "Holding 4f in the core can leave false steps in formation energy against La and Lu, which keep it in the valence. We haven't measured them in OFR2. A frozen 4f shell overstates the lanthanides' contraction. In our r²SCAN tests against measured cells, insulators' volumes were typically 2% too large with Pr or Nd and 1 to 2% too small with Dy to Tm, against 0.5% too large with Y, La or Lu."], "values": {"volume_Å3_per_atom": 19.11, "density_g_per_cm3": 15.52, "formation_energy_eV_per_atom": -0.905, "band_gap_eV": 0.0, "magnetic_order_without_4f_moments": "none"}, "structure": {"cell": {"a": 3.368}, "sites": [["Ho", "1a", 0, 0, 0], ["Ir", "1b", 0.5, 0.5, 0.5]], "relaxed_in": "OFR2", "starting_structure": "a measured one from the Crystallography Open Database", "before_relaxation": {"space_group": "Pm-3m", "cell": {"a": 3.383}, "sites": [["Ho", "1a", 0, 0, 0], ["Ir", "1b", 0.5, 0.5, 0.5]]}}, "measured": ["Measured at an unlisted temperature: a = 3.383 Å (Acta Crystallographica 18, 837, 1965; COD 2310186). The relaxed volume is 1.3% smaller."], "notes_on_the_results": {"notes": ["Relaxed HoIr: space group Pm-3m, 2 atoms in the primitive cell, 19.11 Å³ per atom, 15.52 g/cm³", "Neighbours: Ho has 8 Ir at 2.92 Å and 6 Ho at 3.37 Å. Ir has 8 Ho at 2.92 Å and 6 Ir at 3.37 Å.", "Formation energy: −0.905 eV per atom, from hcp Ho (space group P6_3/mmc) and fcc Ir (space group Fm-3m).", "Magnetism: no moments. Weak ones appear on a coarse mesh of k-points, but not on the finest. Ho's 4f moment is left out, since its 4f electrons are held in the core.", "Band gap (OFR2): none, so it is a metal. The density of states at the Fermi level, averaged over about 0.1 eV, is 0.42 per eV per atom."]}, "run_times": {"this_calculation": ["VASP, OFR2 single point, 10 runs (light settings): from 18 s (2 atoms, 11×11×11 k-mesh) to 2.5 min (4 atoms, 512 k-points, spin-polarised) on 4 vCPUs, summing to 9.2 min.", "The learned potential PET-OMat, finite-difference Hessian to precondition DFT's relaxation, 4 runs (2 atoms): 9 to 10 s each on 4 vCPUs (AMD EPYC), summing to 37 s.", "VASP, OFR2 relaxation, 2 runs (2 atoms, 1,372 k-points, spin-polarised, 3 steps): 3.0 to 13 min each on 4 vCPUs.", "VASP, OFR2 relaxation, 2 runs (2 atoms, 2,916 k-points, spin-polarised, 3 steps): 1.8 to 3.8 min each on 16 vCPUs.", "VASP, OFR2 single point with band energies (2 atoms, 1,024 k-points, bands at 118 k-points): 40 s on 4 vCPUs (AMD EPYC).", "Together these used 3.2 vCPU-hours."]}}